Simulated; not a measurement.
{"formula": "Fe4AlGe", "space_group": "Pmc2_1", "property": "magnetic moments under pressure", "method": {"name": "r²SCAN, from cells of slightly less and more volume with the shape and atoms relaxed, at 0 K", "program": "dft", "known_error": "In our tests of r²SCAN on three strongly magnetic metals, the net moment's fall with pressure was within 12% of the measured one in two of them, but three times too small in YFe₂, and in 29 crystals whose d ln m/d ln V was 1 or more, another meta-GGA found no magnetic order in half, and typically differed by a factor of two in the rest."}, "notes": ["The remaining notes are on the crystal's structure and ground state.", "r²SCAN puts the magnetic metals Cr, Fe and Co too low in energy beside many of their compounds, so one that has been made can seem unstable, most of all where that element is among its competing phases.", "r²SCAN can give a metal moments that are too large, or that the real one lacks, and can choose the wrong order."], "structure": {"cell": {"a": 4.053, "b": 7.29, "c": 5.039}, "sites": [["Fe", "2a", 0, 0.0151, 0], ["Fe", "2a", 0, 0.341, 0.1414], ["Fe", "2b", 0.5, 0.1519, 0.7954], ["Fe", "2b", 0.5, 0.4815, 0.9372], ["Al", "2a", 0, 0.3265, 0.6511], ["Ge", "2b", 0.5, 0.1825, 0.2925]], "relaxed_in": "r²SCAN", "starting_structure": "a guess, made by putting other elements into another crystal's structure, and relaxing or resizing it with learned potentials"}, "values": {"log_moment_slope_with_log_volume": 0.64, "hydrostatic_bulk_modulus_GPa": 155}, "ground_state": {"method": "r²SCAN", "program": "dft", "energy_above_hull_meV_per_atom": 49, "magnetic_order": "ferromagnetic"}, "notes_on_the_results": {"notes": ["With 2% less and more volume (steps of 0.02 in ln V), and the shape and atoms relaxed, in the same magnetic order, the pressure changes by +3.23 and −2.96 GPa, which is a bulk modulus of 155 GPa. Each 1% of volume changes a by 0.34%, b by 0.31% and c by 0.36%.", "The integral of the spin density's size, which is 1.84 μB per atom, changes by −1.29% when squeezed and by +1.25% when stretched, so d ln m/d ln V is 0.64. The net moment changes by −0.102 and +0.097 μB per formula unit."]}, "run_times": {"this_property": ["r²SCAN relaxation in a fixed cell, 8 runs (12 atoms, 630 k-points, spin-polarised): from 47 s (2 steps) to 83 s (4 steps) on 16 vCPUs (AMD EPYC), summing to 8.6 min."]}}